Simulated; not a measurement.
{"formula": "LaCuTeSe", "space_group": "P2_1/c", "property": "electronic permittivity and Born charges", "method": {"name": "HSE06 perturbation theory, with the ions held, on the structure from r²SCAN+rVV10", "program": "dft", "known_error": "In our tests of HSE06 on 19 crystals without moments, the electronic permittivity was typically 2% from the measured one, and at worst 35% too low."}, "notes": ["The structure's stability wasn't tested in HSE06.", "The values leave out spin–orbit coupling.", "The remaining notes are on the crystal's structure and ground state.", "r²SCAN+rVV10 puts Cu's and Ag's filled d levels too high, so such a compound's gap is typically 0.6 to 1.1 eV too narrow, and can close.", "With spin–orbit coupling a gap in r²SCAN+rVV10 is usually too narrow, so it needn't be nearer the real one than the gap without."], "caution": "Some of these results are doubtful; see the notes after them.", "values": {"electronic_permittivity": null, "refractive_index": null, "principal_refractive_indices": null, "birefringence": null, "reflectance_below_the_gap": null, "electronic_polarisability_Å3_per_formula_unit": null, "electronic_permittivity_tensor": null, "born_charges_e": null}, "structure": {"cell": {"a": 6.645, "b": 7.897, "c": 7.573, "beta": 94.96}, "sites": [["La", "4e", 0.1582, 0.0353, 0.2842], ["Cu", "4e", 0.4453, 0.655, 0.4549], ["Te", "4e", 0.3801, 0.1059, 0.7234], ["Se", "4e", 0.0967, 0.7254, 0.5002]], "relaxed_in": "r²SCAN+rVV10", "starting_structure": "a calculated one from the Open Quantum Materials Database"}, "ground_state": {"method": "r²SCAN+rVV10", "program": "dft", "energy_above_hull_meV_per_atom": 0, "magnetic_order": "none"}, "notes_on_the_results": {"notes": ["Those differ slightly, which adds to the error of any difference between the runs, and can by itself fail a check.", "The numbers that follow are only as calculated, and are too unsure to count as results. The response to a field didn't converge with the k-points of our usual mesh, and no finer one was run.", "Electronic permittivity ε∞, with the ions held: 9.65 along b, and from 9.00 to 9.71 in the plane of a and c, with a mean of 9.46. Well below the gap and above the vibrations, the mean gives a refractive index of 3.075, and the birefringence is 0.116.", "Born charges in e, as means over directions: La +4.45, Cu +0.79 (principal values +0.52, +0.78 and +1.08), Te −2.47 (principal values −2.93, −2.48 and −2.01), Se −2.77 (principal values −3.41, −2.63 and −2.28).", "Where the gap without exact exchange is narrow or closed, as it is here, HSE06's electronic permittivity can be far off."]}, "run_times": {"this_property": ["HSE06 single point (16 atoms, 24 k-points): 48 s on 16 vCPUs (Intel Xeon).", "HSE06 DFPT permittivity and Born charges with their ground state (16 atoms, 24 k-points): 40 min on 32 vCPUs (Intel Xeon).", "r²SCAN DFPT permittivity and Born charges with their ground state (16 atoms, 24 k-points): 4.5 min on 16 vCPUs (Intel Xeon).", "r²SCAN DFPT permittivity and Born charges with their ground state (16 atoms, 112 k-points, further k-points of its own for the field's response): 5.9 min on 16 vCPUs (Intel Xeon).", "Together these used 25 vCPU-hours."]}}